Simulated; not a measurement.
{"formula": "Co3Se4", "space_group": "Fd-3m", "property": "electronic permittivity and Born charges", "method": {"name": "HSE06 perturbation theory, with the ions held, on the structure from r²SCAN, in its magnetic order", "program": "dft", "known_error": "In our tests of HSE06 on 15 magnetic insulators, beside four in which it gave no value or didn't finish, the electronic permittivity was typically 6% from the measured one, and no crystal's mean error was much over 10%, except in two compounds of Eu, whose values were 20 and 51% too high."}, "notes": ["The indices and the reflectance, at normal incidence, hold well below the gap and above the vibrations, and the polarisability is by Clausius and Mossotti's relation.", "Tensors have x along a and y in the plane of a and b, and a Born tensor is that of the atom at its site's listed position, with a row for each direction of the field. An element's sites are numbered in the structure's order.", "The structure's stability wasn't tested in HSE06.", "The remaining notes are on the crystal's structure and ground state.", "r²SCAN's large moments can open a gap in a chalcogenide or pnictide of Fe, Co or Ni that is really a metal, as FeSe is, though a real gap may also be over twice as wide.", "r²SCAN can choose the wrong magnetic order, or give one to a crystal that really has none."], "caution": "Some of these results are doubtful; see the notes after them.", "values": {"electronic_permittivity": 13.6, "refractive_index": 3.68, "principal_refractive_indices": [3.683, 3.683, 3.683], "birefringence": 0.0, "reflectance_below_the_gap": 0.328, "electronic_polarisability_Å3_per_formula_unit": 24.0, "electronic_permittivity_tensor": [[13.6, 0, 0], [0, 13.6, 0], [0, 0, 13.6]], "born_charges_e": [{"site": "Co1", "mean": 1.5}, {"site": "Co2", "mean": 0.63, "tensor": [[0.63, 0.33, 0.33], [0.33, 0.63, 0.33], [0.33, 0.33, 0.63]]}, {"site": "Se", "mean": -0.69, "tensor": [[-0.69, -0.04, -0.04], [-0.04, -0.69, -0.04], [-0.04, -0.04, -0.69]]}]}, "structure": {"origin_choice": 2, "cell": {"a": 9.983}, "sites": [["Co", "8a", 0.125, 0.125, 0.125], ["Co", "16d", 0.5, 0.5, 0.5], ["Se", "32e", 0.2618, 0.2618, 0.2618]], "relaxed_in": "r²SCAN", "starting_structure": "a calculated one from the Materials Project"}, "ground_state": {"method": "r²SCAN", "program": "dft", "energy_above_hull_meV_per_atom": 0, "magnetic_order": "antiferromagnetic", "kind_of_order_is_decided_in_this_method": false}, "notes_on_the_results": {"notes": ["Where the gap without exact exchange is narrow or closed, as it is here, HSE06's electronic permittivity can be far off.", "The remaining notes are on the crystal's structure and ground state.", "The magnetic order is undecided, since the states that were compared may fill their orbitals differently."]}, "run_times": {"this_property": ["HSE06 single point (14 atoms, 3×3×3 k-mesh, spin-polarised): 37 s on 16 vCPUs (AMD EPYC).", "HSE06 DFPT permittivity and Born charges with their ground state (14 atoms, 3×3×3 k-mesh, 6×6×6 k-mesh for the field's response in a reduced basis, 2×2×2 k-mesh for the exact exchange in that response, spin-polarised): 18 min on 32 vCPUs (AMD EPYC).", "Together these used 10 vCPU-hours."]}}